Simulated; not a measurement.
{"formula": "TlAgBaF6", "space_group": "P312", "property": "relaxed structure and formation energy", "method": {"name": "r²SCAN", "program": "our DFT code", "known_error": "On oxides and halides in our tests, it missed measured formation enthalpies by 0.07 eV per atom and volumes by 1% on average. Its competing phases and elements may have used any of our builds. Put on one zero, their energies agreed within 0.13 meV per atom in nine of ten, but about one magnetic run in fifty ended in another state."}, "notes": ["A learned potential took the relaxation's first steps, and DFT finished it. No distortion of lower symmetry was looked for, except any that an order of spins or orbitals brings, so the crystal may be unstable against one.", "The values with spin–orbit coupling rest on a further run, with no atom moved. All the others leave it out. In our tests on six compounds, our DFT code and VASP differed by 0.01 eV per atom on average in the coupling's effect on the formation energy.", "The hull is built from a list of measured and predicted phases of these elements, in the same method. Most of those were relaxed by a learned potential and then loosely by DFT, which in a few left the potential's cell as it was.", "In our tests the cohesive energies of 22 transition metals missed by 0.4 eV per atom on average, and a compound carries its elements' errors in proportion.", "Without spin–orbit coupling, which lowers free atoms of Tl, Pb, Bi and Po, the cohesive energy is too high.", "Through its 6 F, Tl shares edges with 3 Ag, and corners with 6 Ba. Through its 6 F, Ag shares edges with 3 Tl, and corners with 6 Ba. Through its 6 F, Ba shares corners with 6 Tl and 6 Ag.", "The formation energy is relative to hcp Tl, fcc Ag, bcc Ba and F₂ molecules.", "Our list of phases has no other structure of this formula, so none was compared.", "r²SCAN puts Cu's and Ag's filled d levels too high, so such a compound's gap is typically 1 to 2 eV too narrow, and can close."], "structure": {"cell": {"a": 6.034, "c": 5.486}, "sites": [["Tl", "1a", 0, 0, 0], ["Ag", "1c", "1/3", "2/3", 0], ["Ba", "1f", "2/3", "1/3", 0.5], ["F", "6l", 0.2998, 0.0013, 0.779]], "relaxed_in": "r²SCAN", "before_relaxation": {"source": "a calculated one from the Alexandria database", "space_group": "P312", "cell": {"a": 6.133, "c": 5.542}, "sites": [["Tl", "1a", 0, 0, 0], ["Ag", "1c", "1/3", "2/3", 0], ["Ba", "1f", "2/3", "1/3", 0.5], ["F", "6l", 0.3001, 0.0021, 0.7779]]}}, "values": {"formation_energy_eV_per_atom": -2.516, "energy_above_hull_meV_per_atom": 78, "cohesive_energy_eV_per_atom": 3.88, "band_gap_eV": 1.81, "gap_is_direct": false, "least_direct_gap_eV": 1.84, "density_g_per_cm3": 5.41, "volume_Å3_per_atom": 19.22, "magnetic_order": "none", "formation_energy_with_spin_orbit_eV_per_atom": -2.5, "band_gap_with_spin_orbit_eV": 1.73, "least_direct_gap_with_spin_orbit_eV": 1.77, "dimensions_of_bonding": 3, "is_polar": false, "nearest_neighbours_Å": {"Tl–F": 2.17, "Ag–F": 2.45, "Ba–F": 2.61}, "neighbours": {"Tl": "6 F at 2.17 Å [TlF₆ octahedron]", "Ag": "6 F at 2.45 Å [AgF₆ octahedron, angles 76 to 98°]", "Ba": "6 F at 2.61 Å [BaF₆ octahedron, angles 86 to 97°]", "F": "1 Tl at 2.17 Å, 1 Ag at 2.45 Å and 1 Ba at 2.61 Å"}, "shortest_distances_of_other_pairs_Å": {"Tl–Ag": 3.48}, "lowest_mixture_of_other_formulas": [{"formula": "TlBa2F7", "space_group": "P2_1/c", "share_of_atoms": 0.556, "formation_energy_eV_per_atom": -3.375, "structure_is_from": "the Materials Project"}, {"formula": "TlAg2F5", "space_group": "Pnma", "share_of_atoms": 0.444, "formation_energy_eV_per_atom": -1.617, "structure_is_from": "Alexandria"}], "energy_above_that_mixture_meV_per_atom": 78}, "notes_on_the_results": {"notes": ["No moments survive from a start with parallel spins.", "The band gap is indirect, from a point near k = (0.66, −0.32, 0.15) to Γ. The least direct gap lies at Γ. Here k is in the reciprocal axes of the conventional cell."]}, "run_times": {"relaxation_and_ground_state": ["The learned potential PET-MAD, first guess at the structure, which DFT may not use (9 atoms): 18 s on 4 vCPUs (Intel Xeon).", "Our DFT code, r²SCAN single point, 3 runs (9 atoms): from 8 s (4×4×4 k-mesh) to 16 s (252 k-points) on 4 vCPUs (Intel Xeon), summing to 39 s.", "Our DFT code, r²SCAN relaxation (9 atoms, 4×4×4 k-mesh, 5 steps): 15 s on 4 vCPUs (Intel Xeon).", "Our DFT code, r²SCAN single point with band energies, 2 runs (9 atoms, 80 k-points): 17 s (bands at 15 k-points) and 27 s (bands at 67 k-points) on 4 vCPUs (Intel Xeon).", "Our DFT code, r²SCAN+SOC single point with band energies (9 atoms, 4×4×4 k-mesh, bands at 11 k-points): 22 s on 4 vCPUs (Intel Xeon).", "Together these used 9.2 vCPU-minutes."]}}